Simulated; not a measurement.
{"formula": "Ti6C2ON3", "space_group": "C2/m", "property": "optical response and colour of a metal", "method": {"name": "r²SCAN", "program": "dft", "known_error": "In our tests on 21 metals, its reflectance near 633 nm missed the measured one by 4 percentage points in the median, but by 19 to 28 in copper, TiN and AuAl₂, and in an earlier test by 38 in VN."}, "notes": ["The spectrum is that of independent particles, without local fields or spin–orbit coupling. The free electrons' damping isn't calculated, but taken as 0.1 eV. The transitions between bands are smeared by 0.1 eV, and their lifetimes, which would smooth peaks and dips, are left out.", "A reflectance is a flat surface's at normal incidence, and the colour is that of its mirror reflection in daylight. They and ε are means over polarisations. The film is free-standing and has that mean ε, and the sunlight is AM1.5G. The sphere is far smaller than the wavelength, and a value for a range is a mean over photon energy. The dip is the lowest clear local minimum from 390 to 750 nm, and its place is only rough.", "The lowest plasmon is taken as the first energy at which ε₁ rises through zero with an ε₂ under 2, or under 5 if that zero is sharp. The strongest peak of energy loss can lie far higher. Over 8 eV ε₁ often grazes zero, so the plasmon can be many eV wide, and another zero could have counted. Its energy hasn't been tested against measurement."], "structure": {"cell": {"a": 5.248, "b": 9.069, "c": 5.233, "beta": 109.75}, "sites": [["Ti", "4i", 0.2654, 0, 0.7385], ["Ti", "8j", 0.2417, 0.3247, 0.7527], ["C", "4g", 0, 0.3342, 0], ["O", "2a", 0, 0, 0], ["N", "2d", 0, 0.5, 0.5], ["N", "4h", 0, 0.1668, 0.5]], "relaxed_in": "r²SCAN", "starting_structure": "a calculated one from the Alexandria database"}, "values": {"unscreened_plasma_energy_of_free_electrons_eV": 4.36, "least_unscreened_plasma_energy_over_polarisations_eV": 3.14, "polarisation_of_plasmon_and_onset": "in the direction in which the crystal conducts best", "lowest_plasmon_eV": 12.29, "interband_onset_eV": null, "reflectance_percent": {"450 nm": 21, "550 nm": 44, "633 nm": 64, "650 nm": 67}, "permittivity_at_633_nm": {"ε1": -7.0, "ε2": 6.6}, "dip_in_reflectance": {"wavelength_nm": 460, "reflectance_percent": 21}, "interband_ε2": {"0.5 eV": 49, "0.75 eV": 61, "1 eV": 51, "1.25 eV": 26, "1.5 eV": 14, "2 eV": 6.0, "3 eV": 5.4, "5 eV": 9.5}, "plasmonic_quality_−ε1/ε2_at_633_nm": 1.1, "colour_CIELAB": {"L*": 73, "a*": 12, "b*": 31, "C*": 33}, "sunlight_absorbed_by_an_opaque_piece_percent": 39, "daylight_through_a_10_nm_film_percent": 59, "width_of_hyperbolic_range_eV": 0.0, "absorption_of_a_small_sphere_in_water_um2_per_um3": {"400 to 700 nm": 28, "700 to 1350 nm": 4.7}, "mean_interband_ε2_from_800_to_2500_nm": 41}, "ground_state": {"method": "r²SCAN", "program": "dft", "energy_above_hull_meV_per_atom": 0, "magnetic_order": "none"}, "notes_on_the_results": {"notes": ["The free electrons' plasma energy is 4.36 eV (5.7 at 41° from c, 3.8 along b and 3.1 at 21° from a). The plasmon is given for light polarised in the direction in which the crystal conducts best. That polarisation's ε₁ first rises through zero at 2.32 eV, but with an ε₂ of 3.0 that is too damped to count as a plasmon. With such a loss a zero counts only if its width is under a fifth of its energy, and this one's width is 0.53 eV. The lowest zero that is sharp, or has little loss, is the plasmon at 12.29 eV.", "Up to 8 eV, the mean ε₂ of the transitions between bands has local peaks of 61 at 0.8 eV and 9.7 at 5.2 eV. For light polarised in the direction in which the crystal conducts best, the ε₂ of the transitions between bands is already over 1 at 0.3 eV, the lowest energy that is looked at, so no onset is given. A clear window, in which it stays under 1 just above the plasmon, is looked for only where the plasmon lies under 5 eV.", "At 633 nm, depending on the polarisation, the reflectance runs from 60 to 68%, a contrast of 8 points.", "Between 0.5 and 5 eV, a small sphere of it in water absorbs with its most prominent peak at 2.23 eV, where its cross-section for each volume is 44 μm² per μm³ and ε is −1.1 + 3.2i for the polarisation that absorbs most. The sphere's plasmon needs ε₁ near −3.5 and a small ε₂.", "From 0.39 eV to 0.97 eV, ε₁ is negative for one polarisation and positive for another, and that is the widest of several such stretches. But to count as hyperbolic it has to be larger in size than ε₂ in both, and no such range is 0.05 eV wide. Within that stretch it comes nearest at 0.61 eV, where ε is −98 + 45i at 37° from c and 30 + 59i at 18° from a."]}, "run_times": {"this_property": ["r²SCAN single point with independent-particle optics (12 atoms, 525 k-points, 122 bands, k·p interpolation between the k-points): 48 s on 16 vCPUs (AMD EPYC)."]}}